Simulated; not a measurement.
{"formula": "ZrRhAuZn", "space_group": "I-4m2", "property": "Mössbauer parameters", "of": {"nucleus": "197Au"}, "method": {"name": "r²SCAN", "program": "dft", "known_error": "Those of linear gold(I) were 11 to 38% too small, and those of square-planar gold(III) up to 1.9 mm/s off, most of all where the measured one is near zero."}, "notes": ["Spin–orbit coupling is left out, which can move the gradients at and beside Au. In our tests it moved some heavy elements' by next to nothing, and Bi's in Bi₂Se₃ by over half.", "The line was fitted to shifts from −1.47 to +2.45 mm/s, so one outside that range may be further off."], "values": {"sites": {"Au": {"isomer_shift_mm_per_s": null, "quadrupole_splitting_mm_per_s": -0.33, "Vzz_1e21_V_per_m2": -3.09, "asymmetry": 0, "Vzz_axis": "along c"}}}, "structure": {"cell": {"a": 4.075, "c": 7.856}, "sites": [["Zr", "2a", 0, 0, 0], ["Rh", "2c", 0, 0.5, 0.25], ["Au", "2d", 0, 0.5, 0.75], ["Zn", "2b", 0, 0, 0.5]], "relaxed_in": "r²SCAN", "starting_structure": "a calculated one from the Alexandria database"}, "ground_state": {"method": "r²SCAN", "program": "dft", "energy_above_hull_meV_per_atom": 78, "magnetic_order": "none"}, "notes_on_the_results": {"notes": ["The parameters are for atoms at rest. Velocities are for the γ ray of 77.3 keV. The splitting has the sign of eQVzz, for the ground level's tabulated quadrupole moment Q of +547 mb (Stone, IAEA, INDC(NDS)-0833, 2021).", "At Au the isomer shift comes out as +4.01 mm/s.", "By Löwdin's projections in the DFT code, Au's d orbitals hold 9.54 electrons, and dxy + dx²−y² − (dxz + dyz)/2 − dz² is −0.02, with z along the axis of Vzz. These counts move charge from anions to cations, so they compare only between sites with like neighbours, and to about 0.03 electron. A positive imbalance makes Vzz more positive, but uneven p orbitals, which aren't counted, often outweigh it.", "The isomer shift is against a source in Pt, from the density at the nucleus by a straight line that is fitted to the measured shifts of 12 sites. It misses those by nearly a fifth of their range, so the shift isn't given as a value."]}, "run_times": {"this_property": ["r²SCAN single point with electric field gradients (4 atoms, 16,000 k-points): 88 s on 4 vCPUs (Intel Xeon).", "r²SCAN single point with electric field gradients on a coarser k-mesh as a check (4 atoms, 6,400 k-points): 80 s on 4 vCPUs (Intel Xeon).", "r²SCAN single point (4 atoms, 3,456 k-points): 46 s on 4 vCPUs (Intel Xeon).", "Together these used 14 vCPU-minutes."]}}